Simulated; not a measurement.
{"formula": "Y2C2Se", "space_group": "C2/c", "property": "electric field gradients and quadrupole couplings", "method": {"name": "r²SCAN", "program": "dft", "known_error": "In our tests on 74 crystals, 83 quadrupole couplings of various elements lay typically 10% from the measured ones, and within 25% four times in five, though small ones can be far off."}, "notes": ["The gradients are for atoms at rest. Vzz is the tensor's principal value of largest size."], "caution": "Some of these results are doubtful; see the notes after them.", "values": {"sites": {"Y": {"Vzz_1e21_V_per_m2": -9.57, "asymmetry": 0.41}, "C": {"Vzz_1e21_V_per_m2": -4.97, "asymmetry": 0.16, "Vzz_axis": "towards a neighbouring C"}, "Se": {"Vzz_1e21_V_per_m2": -2.29, "asymmetry": 0.94}}}, "structure": {"cell": {"a": 13.625, "b": 4.021, "c": 6.852, "beta": 102.79}, "sites": [["Y", "8f", 0.144, 0.1863, 0.1405], ["C", "8f", 0.2266, 0.3725, 0.534], ["Se", "4e", 0, 0.7168, 0.25]], "relaxed_in": "r²SCAN", "starting_structure": "a calculated one from the Alexandria database"}, "ground_state": {"method": "r²SCAN", "program": "dft", "energy_above_hull_meV_per_atom": 33, "magnetic_order": "none"}, "notes_on_the_results": {"notes": ["By Löwdin's projections, C's p orbital along the axis of Vzz holds 1.22 electrons, and the two across it 1.01 each on average. These counts move charge from anions to cations, so they compare only between sites with like neighbours, and to about 0.03 electron. In our tests such counts followed large changes of a gradient, but not always those of about 10%.", "At Y and Se, a coarser mesh of k-points may change the gradient by up to a quarter, or by 0.04 × 10²¹ V/m² where it is small.", "Where the asymmetry is near 1, Vzz's sign and axis say little.", "The remaining notes are on the crystal's structure and ground state.", "The crystal lies 33 meV per atom above another structure of this formula, one from our own calculations in space group C2/m."]}, "run_times": {"this_property": ["r²SCAN single point with electric field gradients, 2 runs (10 atoms): 14 s (1,024 k-points) and 23 s (2,304 k-points) on 16 vCPUs (AMD EPYC).", "r²SCAN single point (10 atoms, 540 k-points): 11 s on 16 vCPUs (AMD EPYC).", "Together these used 13 vCPU-minutes."]}}